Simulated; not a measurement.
{"formula": "Zr3Si", "space_group": "P4_2/n", "property": "vacancy", "of": {"defect": "Si vacancy", "charge": 0}, "method": {"name": "r²SCAN supercell, relaxed in a fixed cell", "program": "dft", "known_error": "In 25 pure metals the vacancy's energy was 0.3 eV from the measured one on average and up to 1.1 eV off; no alloy or metallic compound was checked, and of magnetic compounds only two oxides, whose O vacancies were 0.3 and 0.9 eV too high."}, "notes": ["It is in a supercell of 64 atoms that repeats every 10.9 Å.", "In the compound the chemical potential of Si is at most its element's, and wherever it is lower, the vacancy costs less by as much."], "structure": {"origin_choice": 2, "cell": {"a": 11.025, "c": 5.444}, "sites": [["Zr", "8g", 0.0338, 0.5707, 0.2403], ["Zr", "8g", 0.1121, 0.2223, 0.0275], ["Zr", "8g", 0.1417, 0.6678, 0.7178], ["Si", "8g", 0.0448, 0.2077, 0.5374]], "relaxed_in": "r²SCAN", "starting_structure": "a calculated one from the Materials Project"}, "values": {"formation_energy_with_its_atom_put_in_its_element_eV": 3.98, "the_same_with_no_atom_moved_eV": 4.08, "element_as": "Si (space group Fd-3m)", "change_of_net_moment_muB": 0.0}, "ground_state": {"method": "r²SCAN", "program": "dft", "energy_above_hull_meV_per_atom": 24, "magnetic_order": "none"}, "notes_on_the_results": {"notes": ["Relaxing moves the nearest atoms: 9 Zr by between 0.07 Å inwards and 0.08 Å outwards.", "A learned potential (PET-OMat) gave DFT its first guess, and found no other low minimum by pushing the atoms around this vacancy."]}, "run_times": {"this_property": ["The learned potential PET-OMat, relaxations of a supercell with a vacancy (63 atoms, 1 defect position): 29 s on 16 vCPUs (AMD EPYC).", "r²SCAN relaxation in a fixed cell (63 atoms, 3×3×3 k-mesh, 4 steps): 2.0 min on 16 vCPUs (AMD EPYC).", "r²SCAN single point, 6 runs: from 17 s (32 atoms, 54 k-points) to 8.2 min (63 atoms, 3×3×3 k-mesh, spin-polarised) on 16 vCPUs (AMD EPYC), summing to 22 min.", "r²SCAN relaxation in a fixed cell (64 atoms, 3×3×3 k-mesh, 4 steps): 1.7 min on 16 vCPUs (AMD EPYC).", "Together these used 7.1 vCPU-hours.", "Its runs, timed or not, include those on the perfect crystal, but not any shared ones behind its element's energy."]}}